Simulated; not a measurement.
{"formula": "Cs2TiTeSe2", "space_group": "Cmcm", "property": "spin–orbit splittings at the band edges", "method": {"name": "r²SCAN with spin–orbit coupling", "program": "dft", "known_error": "In our tests on 11 semiconductors with no atom heavier than tellurium, r²SCAN's split-off energies were typically 5% under the measured ones (in Carrier and Wei, arXiv:cond-mat/0403409), while its gaps are usually too narrow, and its spin splittings have had only one test against measurement (Sakano et al., arXiv:1205.3005)."}, "notes": ["The bands, and so the gap, were made self-consistent with spin–orbit coupling, with no atom moved.", "The crystal has an inversion, which with time reversal keeps every level twofold, so no band's spins are split.", "Coordinates of k are in the reciprocal axes of the conventional cell.", "The remaining notes are on the crystal's structure and ground state.", "Without spin–orbit coupling, a narrow gap in r²SCAN+rVV10 of a compound of Sb, Te, Hg or Tl can be too wide as well as too narrow."], "values": {"r²SCAN_gap_without_the_coupling_eV": 1.16, "r²SCAN_gap_with_the_coupling_eV": 1.12, "valence_top_at": "zone-boundary point k = (1, 0, 0)", "conduction_bottom_at": "zone-boundary point k = (1, 0, 0)", "valence_spin_splitting_meV": 0, "valence_spin_splitting_coefficient_α_eV_Å": 0, "conduction_spin_splitting_meV": 0, "conduction_spin_splitting_coefficient_α_eV_Å": 0}, "structure": {"cell": {"a": 12.698, "b": 9.896, "c": 6.872}, "sites": [["Cs", "8g", 0.1602, 0.1774, 0.25], ["Ti", "4c", 0, 0.5709, 0.25], ["Te", "4c", 0, 0.8336, 0.25], ["Se", "8e", 0.3661, 0, 0]], "relaxed_in": "r²SCAN+rVV10", "starting_structure": "a guess, made by putting other elements into another crystal's structure, and relaxing or resizing it with learned potentials"}, "ground_state": {"method": "r²SCAN+rVV10", "program": "dft", "energy_above_hull_meV_per_atom": 0, "magnetic_order": "none"}, "notes_on_the_results": {"notes": ["Without the coupling, the valence edge at the zone-boundary point k = (1, 0, 0) has three levels within 290 meV. With it, the second pair of levels there lies 243 meV lower than the first, and the third 312 meV lower. The closest fit to one threefold level has a split-off energy of 41 meV. That doesn't count as a value, since the fit misses one of the levels by 16 meV.", "Without the coupling, the conduction edge isn't a threefold level that lies clear of the other bands, so it gets no split-off energy."]}, "run_times": {"this_property": ["r²SCAN single point, 2 runs (12 atoms): 25 s (24 k-points) and 30 s (90 k-points) on 4 vCPUs (Intel Xeon).", "r²SCAN single point with band energies (12 atoms, 24 k-points, bands at 58 k-points): 7 s on 16 vCPUs (AMD EPYC).", "r²SCAN single point with band energies (12 atoms, 24 k-points, bands at 4 k-points): 15 s on 4 vCPUs (Intel Xeon).", "r²SCAN+SOC single point with band energies (12 atoms, 24 k-points, with a search for the band edges over many further k-points): 28 s on 16 vCPUs (Intel Xeon).", "Together these used 14 vCPU-minutes."]}}